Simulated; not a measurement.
{"formula": "C6H4N2O6", "space_group": "P2_1/c", "property": "relaxed structure and formation energy", "method": {"name": "r²SCAN+rVV10", "program": "dft", "known_error": "On molecular and organic crystals with hydrogen in our tests, none with a Hubbard U, it put 14 formation energies 0.1 eV per atom below their measured enthalpies, and made volumes 5% too small, on average. Its competing phases and elements may have used any of our builds. Put on one zero, their energies agreed within 0.13 meV per atom in nine of ten, but about one magnetic run in fifty ended in another state."}, "notes": ["The hull is built from a list of measured and predicted phases of these elements, in the same method. Most of those were relaxed by a learned potential and then loosely by DFT, which in a few left the potential's cell as it was.", "The formation energy leaves out zero-point energy, which matters with so much hydrogen.", "The cohesive energy is relative to free atoms, and not to free molecules.", "An organic compound can lie far above the hull and still keep, since its bonds change only over high barriers.", "The groups are judged by their atoms' distances, and leave out bonds to metals.", "A label such as C1 counts that element's sites, in the structure's order.", "The formation energy is relative to graphite, H₂ molecules, O₂ molecules and N₂ molecules.", "Our list of phases has no other structure of this formula, so none was compared.", "In a crystal of molecules, the gap in r²SCAN+rVV10 was typically 35 to 45% narrower than by G₀W₀ in our tests."], "values": {"formation_energy_eV_per_atom": -0.333, "energy_above_hull_meV_per_atom": 518, "cohesive_energy_eV_per_atom": 4.9, "band_gap_eV": 2.37, "gap_is_direct": true, "least_direct_gap_eV": 2.37, "density_g_per_cm3": 1.92, "volume_Å3_per_atom": 9.6, "magnetic_order": "none", "covalent_groups_of_non_metals_per_formula_unit": {"C6H4N2O6": 1}, "dimensions_of_bonding": 0, "is_polar": false, "nearest_neighbours_Å": {"H–O": 0.99, "C–H": 1.08, "O–N": 1.22, "C–O": 1.32, "C–C": 1.38}, "neighbours": {"C1 and C4": "1 O at 1.32 Å and 2 C at 1.39 to 1.43 Å", "C2 and C5": "1 H at 1.08 Å and 2 C at 1.38 to 1.39 Å (C–C–C 120 to 122°)", "C3 and C6": "2 C at 1.38 to 1.43 Å and 1 N at 1.43 Å", "H1 and H4": "1 O at 0.99 Å, facing 1 O at 1.70 to 1.74 Å (O–H···O 141 to 143°)", "H2 and H3": "1 C at 1.08 Å", "O1 and O4": "1 H at 0.99 Å and 1 C at 1.32 Å", "O2, O3, O5 and O6": "1 N at 1.22 to 1.25 Å", "N1 and N2": "2 O at 1.22 to 1.25 Å (122° apart) and 1 C at 1.43 Å"}, "lowest_mixture_of_other_formulas": [{"formula": "C3H3O3N3", "space_group": "C2/c", "share_of_atoms": 0.333, "formation_energy_eV_per_atom": -0.711, "structure_is_from": "the Materials Project"}, {"formula": "NH4HCO3", "space_group": "Pccn", "share_of_atoms": 0.278, "formation_energy_eV_per_atom": -0.965, "structure_is_from": "the Materials Project"}, {"formula": "CO2", "space_group": "Pa-3", "share_of_atoms": 0.25, "formation_energy_eV_per_atom": -1.384, "structure_is_from": "the Materials Project"}, {"formula": "C", "share_of_atoms": 0.139}], "energy_above_that_mixture_meV_per_atom": 518}, "measured": ["Measured at an unlisted temperature: a = 11.709 Å, b = 5.030 Å, c = 12.587 Å and β = 91.27° (Kolev et al., Zeitschrift für Kristallographie - New Crystal Structures 215, 483, 2000; COD 8101321). The relaxed volume is 6.8% smaller. In the measured cell, the relaxed fractional coordinates put every atom but H within 0.16 Å of its measured place, and every H within 0.27 Å. A measured place of H is often rough, above all where it was found with X-rays, which hardly see H and put it too near the atom that it is bonded to.", "Measured: volume 10.29 Å³/atom (293 K, diffraction)."], "structure": {"cell": {"a": 11.614, "b": 4.879, "c": 12.196, "beta": 89.78}, "sites": [["C", "4e", 0.1335, 0.1564, 0.4661], ["C", "4e", 0.1723, 0.2031, 0.0577], ["C", "4e", 0.1994, 0.569, 0.926], ["C", "4e", 0.2754, 0.2293, 0.6083], ["C", "4e", 0.3002, 0.6455, 0.9775], ["C", "4e", 0.3385, 0.5003, 0.0675], ["H", "4e", 0.024, 0.1279, 0.3535], ["H", "4e", 0.122, 0.0337, 0.0891], ["H", "4e", 0.35, 0.6842, 0.446], ["H", "4e", 0.3851, 0.1819, 0.2164], ["O", "4e", 0.0366, 0.2395, 0.4202], ["O", "4e", 0.0747, 0.6481, 0.7838], ["O", "4e", 0.2211, 0.5813, 0.3023], ["O", "4e", 0.3098, 0.1153, 0.1904], ["O", "4e", 0.4856, 0.0622, 0.6903], ["O", "4e", 0.4966, 0.7194, 0.5781], ["N", "4e", 0.1641, 0.722, 0.8324], ["N", "4e", 0.4458, 0.5802, 0.1144]], "relaxed_in": "r²SCAN+rVV10", "before_relaxation": {"source": "a measured one from the Crystallography Open Database", "space_group": "P2_1/c", "cell": {"a": 11.709, "b": 5.03, "c": 12.587, "beta": 91.27}, "sites": [["C", "4e", 0.1341, 0.1573, 0.4641], ["C", "4e", 0.1737, 0.214, 0.0541], ["C", "4e", 0.1982, 0.5585, 0.9248], ["C", "4e", 0.2747, 0.2148, 0.6058], ["C", "4e", 0.2972, 0.6372, 0.9761], ["C", "4e", 0.336, 0.5051, 0.0656], ["H", "4e", 0.026, 0.151, 0.36], ["H", "4e", 0.1339, 0.074, 0.0805], ["H", "4e", 0.3387, 0.728, 0.4502], ["H", "4e", 0.3683, 0.196, 0.2123], ["O", "4e", 0.0369, 0.246, 0.419], ["O", "4e", 0.0735, 0.6307, 0.7833], ["O", "4e", 0.2184, 0.6095, 0.3011], ["O", "4e", 0.3078, 0.1387, 0.1895], ["O", "4e", 0.4812, 0.0333, 0.6914], ["O", "4e", 0.492, 0.7177, 0.577], ["N", "4e", 0.1621, 0.7035, 0.8306], ["N", "4e", 0.4424, 0.5926, 0.1141]]}}, "notes_on_the_results": {"notes": ["DFT reaches this structure both by itself and after a learned potential has taken the relaxation's first steps. No distortion of lower symmetry was looked for, except any that an order of spins or orbitals brings, so the crystal may be unstable against one.", "Its volume ends 7% smaller than in the measured structure from which it began. The calculation leaves out thermal and zero-point expansion.", "The strongest bonds, judged by their lengths, form separate C₆H₄O₆N₂ groups, and the shortest contact between those is H–O at 2.23 Å. Between atoms other than H it is O–O at 2.84 Å.", "No moments survive from a start with parallel spins.", "The band gap is direct, at a point near k = (0, 0.48, 0). The conduction bands are as low at a point near k = (0.5, 0.43, 0), to within 0.01 eV. Here k is in the reciprocal axes of the conventional cell."]}, "run_times": {"relaxation_and_ground_state": ["The learned potential PET-MAD, first guess at the structure, which DFT may not use (72 atoms): 35 s on 4 vCPUs (AMD EPYC).", "r²SCAN+rVV10 single point, 2 runs (72 atoms, 12 k-points, spin-polarised): 14 to 23 s each on 16 vCPUs.", "r²SCAN+rVV10 relaxation, 3 runs (72 atoms): from 31 s (12 k-points, 11 steps) to 33 s (8 k-points, 9 steps) on 16 vCPUs (Intel Xeon), summing to 96 s.", "r²SCAN+rVV10 single point with band energies, 2 runs (72 atoms, 12 k-points): 21 s (bands at 27 k-points) and 41 s (bands at 59 k-points) on 16 vCPUs (Intel Xeon).", "Together these used 54 vCPU-minutes."]}}